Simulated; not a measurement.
{"formula": "RhPt6Al", "space_group": "P4/mmm", "property": "magnetic ground state among collinear orders", "method": {"name": "r²SCAN", "program": "dft", "known_error": "On metals with no moment on V to Ni or in an f shell in our tests, it told rightly whether a magnet has a net moment or is an antiferromagnet in 4 of 7, gave moments to 7 of 18 that have no magnetic order, and made weak magnets' moments several times too large. Its competing phases and elements may have used any of our builds. Put on one zero, their energies agreed within 0.13 meV per atom in nine of ten, but about one magnetic run in fifty ended in another state."}, "notes": ["The moments are spins alone, and a site's is that within a sphere whose radius is about 0.4 of its atom's shortest bond.", "A label such as Pt1 counts that element's sites, in the structure's order.", "The values with spin–orbit coupling rest on a further run, with no atom moved and the spins started along c. All the others leave it out.", "The magnetic orders were compared without spin–orbit coupling, which is strong on Rh, and can change which is lowest.", "r²SCAN can give a metal moments that are too large, or that the real one lacks, and can choose the wrong order."], "caution": "Some of these results are doubtful; see the notes after them.", "structure": {"cell": {"a": 3.908, "c": 7.802}, "sites": [["Rh", "1a", 0, 0, 0], ["Pt", "1c", 0.5, 0.5, 0], ["Pt", "1d", 0.5, 0.5, 0.5], ["Pt", "4i", 0, 0.5, 0.2536], ["Al", "1b", 0, 0, 0.5]], "relaxed_in": "r²SCAN", "starting_structure": "a calculated one from the Alexandria database"}, "values": {"magnetic_order": "ferromagnetic", "kind_of_order_is_decided_in_this_method": false, "net_moment_μB_per_formula_unit": 2.33, "magnetisation_T": 0.23, "site_moments_μB": {"Rh": 1.0, "Pt1": 0.23, "Pt2": 0.19, "Pt3": 0.25}, "spin_polarisation_at_fermi_level_percent": -34, "with_spin_orbit": {"sizes_of_spin_moments_μB": {"Rh": 0.64, "Pt": 0.14}, "net_spin_moment_μB_per_formula_unit": 1.43}, "without_it_on_the_same_k_points": {"sizes_of_spin_moments_μB": {"Rh": 0.71, "Pt": 0.18}, "net_spin_moment_μB_per_formula_unit": 1.73}, "list_of_orders": [{"order": "parallel spins", "energy_meV_per_magnetic_atom": 0}, {"order": "spins opposed in all of the Rh–Rh pairs at 3.90 Å and half at 7.82 Å", "energy_meV_per_magnetic_atom": 2.9}, {"order": "spins opposed in none of the Rh–Rh pairs at 3.90 Å and all at 7.82 Å", "energy_meV_per_magnetic_atom": 4.0}, {"order": "spins opposed in all of the Rh–Rh pairs at 3.90 Å and all at 7.82 Å", "energy_meV_per_magnetic_atom": 7.1}]}, "ground_state": {"method": "r²SCAN", "program": "dft", "energy_above_hull_meV_per_atom": 38}, "notes_on_the_results": {"notes": ["By their coarse meshes of k-points, the list's energies can be several meV off.", "The polarisation is averaged over about 0.1 eV, and is negative since it favours the minority spin.", "The magnetic order is undecided, since the lowest states are too close to rank with confidence. One of them has opposed spins and no net moment, and the values are for another.", "This is the lowest state found from eight collinear starts. The list's distances and energies, per Rh, are from rougher runs with fewer k-points, on the structure relaxed from parallel spins. With the two compared states relaxed and with the full k-points, the best other state lies 1.6 meV per Rh higher. The list leaves out further states, from +13.0 up."]}}